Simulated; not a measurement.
{"formula": "CdZnSn2As4", "space_group": "I-4", "property": "surface energy and band edges", "of": {"face": "(0 0 1)", "terminations": ["half a plane of As, with ZnSn at 1.42 Å beneath it as cut", "half a plane of As, with CdSn at 1.55 Å beneath it as cut"]}, "method": {"name": "r²SCAN+rVV10 on a slab, with HSE06 for the band edges that are marked so", "program": "dft", "known_error": "In our tests on ten faces, ionisation energies were on average 0.4 eV off in HSE06 and 0.8 in r²SCAN, and up to 1.1 and 1.7 too low (MgO), and seven faces' affinities 0.3 and 0.4 eV off on average, and up to 0.9 and 1.2; the surface energy is untested."}, "notes": ["The cut leaves half of one plane on each side, and a face that ends in a whole plane can have very different values.", "The cut breaks 5.6 Sn–As (2.61 to 2.62 Å), 2.8 Cd–As (2.63 Å) and 2.8 Zn–As (2.47 Å) bonds per nm², for the two new faces together.", "The slab's two sides differ, so its energy and stress are their means, and any pair of numbers is in the order of the terminations.", "The slab is bare and stoichiometric. A learned potential (PET-OMat) chose its cut and starting positions, from which r²SCAN+rVV10 relaxed it, with its middle held. A reconstruction may have been missed.", "The remaining notes are on the crystal's structure and ground state.", "The ground state's two gaps alone don't show whether spin–orbit coupling has inverted the bands."], "caution": "Some of these results are doubtful; see the notes after them.", "structure": {"cell": {"a": 5.968, "c": 11.874}, "sites": [["Cd", "2a", 0, 0, 0], ["Zn", "2c", 0, 0.5, 0.25], ["Sn", "2b", 0, 0, 0.5], ["Sn", "2d", 0, 0.5, 0.75], ["As", "8g", 0.2376, 0.26, 0.3698]], "relaxed_in": "r²SCAN+rVV10", "starting_structure": "a calculated one from the Open Quantum Materials Database", "slab": {"atoms": 64, "thickness_A": 23.7, "surface_cell": {"a": 5.97, "b": 11.94, "gamma": 90.0}}}, "values": {"mean_surface_energy_J_per_m2": 0.8, "ionisation_energy_eV": [5.11, 5.07], "electron_affinity_eV": [4.95, 4.91], "ionisation_energy_hse06_eV": [5.26, 5.22], "electron_affinity_hse06_eV": [4.75, 4.71], "mean_tensile_surface_stress_averaged_over_directions_N_per_m": 1.0, "outer_atoms_move_out_from_slab_middle_A": [{"As": 0.05}, {"As": 0.11}]}, "ground_state": {"method": "r²SCAN+rVV10", "program": "dft", "energy_above_hull_meV_per_atom": 6, "magnetic_order": "none"}, "notes_on_the_results": {"notes": ["Relaxing forms new As–As bonds of 2.48 Å.", "It moves Sn atoms by up to 1.2 Å, so the values are of a face that has rearranged, and may no longer end as it was cut.", "The values leave out spin–orbit coupling, which takes the crystal's gap from 0.15 to 0.06 eV, and can move both band edges. If it inverts the bands, the real face may have states that cross the gap.", "Another cut of this face, which the learned potential puts about as low or lower, wasn't calculated to the end or failed a check.", "The remaining notes are on the crystal's structure and ground state.", "In r²SCAN+rVV10, a gap as narrow as this crystal's is often half the real one, or less."]}, "run_times": {"this_property": ["The learned potential PET-OMat, first guess at the structure, which DFT may not use (8 atoms): 11 s on 4 vCPUs (Intel Xeon).", "The learned potential PET-OMat, screening and relaxations of candidate slabs, 4 runs (at most 128 atoms): from 51 s (1 face) to 3.9 min (14 faces) on 16 vCPUs (Intel Xeon), summing to 7.0 min.", "r²SCAN+rVV10 single point, 30 runs: from 18 s (24 atoms, 9 k-points, cell with vacuum) to 5.1 min (64 atoms, 40 k-points, cell with vacuum) on 16 vCPUs (AMD EPYC), summing to 45 min.", "r²SCAN+rVV10 single point, 2 runs (8 atoms): 15 s (128 k-points) and 22 s (140 k-points) on 4 vCPUs (AMD EPYC).", "r²SCAN+rVV10 relaxation in a fixed cell, 9 runs (cell with vacuum): from 45 s (24 atoms, 16 k-points, 4 steps) to 4.6 min (48 atoms, 8 k-points, 17 steps) on 16 vCPUs (AMD EPYC), summing to 19 min.", "r²SCAN+rVV10 single point with band energies, 3 runs (cell with vacuum): from 96 s (40 atoms, 16 k-points, bands at 20 k-points) to 4.7 min (64 atoms, 15 k-points, bands at 22 k-points) on 16 vCPUs (AMD EPYC), summing to 10 min.", "r²SCAN+rVV10 single point with band energies, 2 runs (8 atoms, bands at 1 k-point): 8 s (75 k-points) and 11 s (5×5×5 k-mesh) on 4 vCPUs (AMD EPYC).", "HSE06 single point (8 atoms, 75 k-points): 16 s on 16 vCPUs (AMD EPYC).", "HSE06 single point with band energies (8 atoms, 75 k-points, bands at 3 k-points): 57 s on 16 vCPUs (AMD EPYC).", "HSE06 single point, 2 runs (24 atoms, cell with vacuum): 9.9 min (9 k-points) and 20 min (12 k-points) on 16 vCPUs (AMD EPYC).", "HSE06 single point, 2 runs (48 atoms, 6 k-points, cell with vacuum): 34 min each on 32 vCPUs (AMD EPYC).", "Together these used 66 vCPU-hours.", "These runs were for 5 cuts of its faces together."]}}